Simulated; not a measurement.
{"formula": "In2O3", "space_group": "Pbcn", "property": "band gap under pressure", "method": {"name": "r²SCAN, from cells of slightly less and more volume with the shape and atoms relaxed, at 0 K", "program": "dft", "known_error": "In our tests of r²SCAN on nine mostly stiff crystals without moments, the gap's dE/d ln V was on average 1.0 eV from the measured one and its dE/dP 7 meV per GPa, though a soft crystal's error per GPa can be many times that."}, "notes": ["The remaining notes are on the crystal's structure and ground state.", "The gap of an oxide of Zn, Cd, In or tetravalent Sn in r²SCAN is often half the real one."], "caution": "The crystal's structure or ground state is in some doubt; see the notes after the results.", "values": {"gap_slope_with_pressure_meV_per_GPa": 35.7, "gap_slope_with_log_volume_eV": -6.56, "least_direct_gap_slope_with_log_volume_eV": -6.18, "hydrostatic_bulk_modulus_GPa": 183}, "measured": ["Measured on In2O3 (Ia-3): bulk modulus 184 GPa (powder, synchrotron XRD in diamond anvil cell at room temperature).", "Measured on In2O3 (cubic, Ia-3): bulk modulus 178.9 GPa."], "structure": {"cell": {"a": 7.974, "b": 5.516, "c": 5.611}, "sites": [["In", "8d", 0.1146, 0.2475, 0.0288], ["O", "4c", 0, 0.9573, 0.25], ["O", "8d", 0.1508, 0.3904, 0.3955]], "relaxed_in": "r²SCAN", "starting_structure": "a calculated one from the Materials Project"}, "ground_state": {"method": "r²SCAN", "program": "dft", "energy_above_hull_meV_per_atom": 39, "band_gap_eV": 1.58, "magnetic_order": "none"}, "notes_on_the_results": {"notes": ["With 2% less and more volume (steps of 0.02 in ln V), and the shape and atoms relaxed, the pressure changes by +3.84 and −3.50 GPa, which is a bulk modulus of 183 GPa. Each 1% of volume changes a by 0.38%, b by 0.30% and c by 0.32%.", "The r²SCAN gap changes by +128 meV when squeezed and by −134 meV when stretched, so dE/d ln V is −6.56 eV and dE/dP is 35.7 meV per GPa.", "The least direct gap changes by +125 meV when squeezed and by −123 meV when stretched, so its dE/d ln V is −6.18 eV and its dE/dP is 33.7 meV per GPa.", "The remaining notes are on the crystal's structure and ground state.", "The crystal lies 39 meV per atom above another structure of this formula, a measured one (COD 2310009) in space group Ia-3."]}, "run_times": {"this_property": ["r²SCAN relaxation in a fixed cell, 6 runs (20 atoms, 150 k-points): from 10 s (2 steps) to 51 s (4 steps) on 16 vCPUs, summing to 2.4 min.", "r²SCAN single point with band energies, 3 runs (20 atoms, 36 k-points): from 4 s (bands at 41 k-points) to 11 s (bands at 61 k-points) on 16 vCPUs, summing to 24 s.", "Together these used 45 vCPU-minutes."]}}